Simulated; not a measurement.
{"formula": "RhZn2", "space_group": "Pnma", "property": "Bader charges", "method": {"name": "r²SCAN, with Bader's analysis of the density", "program": "our DFT code", "known_error": "In our tests on over 100 crystals, our DFT code's and VASP's mean charges of an element differed by 0.01 e in the median, and by about 0.3 e at most, in perchlorates, where our DFT code's match a calculation with all the electrons."}, "notes": ["A Bader charge is not an oxidation state: in a salt it's usually smaller, and in an alloy it also counts how the atoms share the space.", "Our own script averages the atoms' charges, and gives any maximum of the density on a bond between two like atoms of a non-metal or metalloid to those atoms.", "Electrons between the atoms, as in an electride, count as an atom's unless the density has a maximum there."], "caution": "The crystal's structure or ground state is in some doubt; see the notes after the results.", "structure": {"cell": {"a": 5.185, "b": 3.958, "c": 7.902}, "sites": [["Rh", "4c", 0.1414, 0.25, 0.1182], ["Zn", "4c", 0.131, 0.25, 0.778], ["Zn", "4c", 0.1446, 0.25, 0.4444]], "relaxed_in": "r²SCAN", "starting_structure": "a calculated one from the Open Quantum Materials Database"}, "values": {"mean_charges_e": {"Rh": -0.64, "Zn": 0.32}, "mean_basin_volumes_Å3": {"Rh": 17.2, "Zn": 11.7}}, "ground_state": {"method": "r²SCAN", "program": "our DFT code", "energy_above_hull_meV_per_atom": 9, "magnetic_order": "none"}, "notes_on_the_results": {"notes": ["The remaining notes are on the crystal's structure and ground state.", "The crystal lies 9 meV per atom above another structure of this formula, one from Alexandria in space group Cmcm."]}, "run_times": {"this_property": ["Our DFT code, r²SCAN single point with Bader charges (12 atoms, 560 k-points): 42 s on 4 vCPUs (AMD EPYC)."]}}